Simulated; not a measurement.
{"formula": "Zr(SO4)2", "space_group": "Pnma", "property": "large polarons", "method": {"name": "r²SCAN, by Fröhlich's model and Feynman's solution of it, from the band masses, the Born charges and the vibrations at Γ", "program": "dft", "known_error": "In our tests on six simple semiconductors and halides, the electrons' coupling lay within 20% of the value that follows from measurements in five (listed by Devreese, arXiv:cond-mat/0004497) and was half of it in CuCl (whose measured phonon we took from memory), and holes, edges of d or f bands and compounds of Pb, Bi or Po weren't tested."}, "notes": ["Masses are in electron masses, at the polar phonons' energy from each band edge, and α is the Fröhlich coupling. The model leaves out short-range forces, which can trap a carrier whatever its α.", "Here k is in the reciprocal vectors of the cell that is given.", "The remaining notes are on the crystal's structure and ground state.", "The gap in r²SCAN is typically 20 to 30% too narrow, by our tests."], "structure": {"cell": {"a": 8.628, "b": 5.472, "c": 10.974}, "sites": [["Zr", "4c", 0.2448, 0.25, 0.1038], ["S", "4c", 0.1469, 0.25, 0.4075], ["S", "4c", 0.4989, 0.25, 0.6553], ["O", "4c", 0.0693, 0.25, 0.9675], ["O", "4c", 0.1081, 0.25, 0.747], ["O", "4c", 0.2613, 0.25, 0.3081], ["O", "4c", 0.4879, 0.25, 0.1428], ["O", "8d", 0.1052, 0.5334, 0.1622], ["O", "8d", 0.1672, 0.0297, 0.4825]], "relaxed_in": "r²SCAN", "starting_structure": "a calculated one from the Materials Project"}, "values": {"electron_frohlich_coupling": 4.73, "electron_polaron_binding_meV": 376, "electron_polaron_mass_m_e": null, "hole_frohlich_coupling": null, "hole_polaron_binding_meV": null, "hole_polaron_mass_m_e": null, "mean_longitudinal_polar_phonon_meV": 74}, "ground_state": {"method": "r²SCAN", "program": "dft", "energy_above_hull_meV_per_atom": 0, "magnetic_order": "none"}, "notes_on_the_results": {"notes": ["ε∞ is 3.28 and ε₀ is 11.1, and 1/ε∞ − 1/ε₀, as a mean over directions, is 0.214. The longitudinal polar modes that screen most lie between 44 and 159 meV. One mean stands for them only roughly.", "Electrons, at the zone-boundary point k = (0.5, 0, 0): the conductivity mass is 1.9, and α uses ⟨√m⟩² = 2.4, over 2 bands. Summed over the polar modes, α is 4.73, and with a mean phonon of 74 meV the length √(ħ/2mω) is 4.6 Å. The polaron is bound by 376 meV, and its mass is 12. With the band's anisotropy, the coupling adds to the polaron's mass, to first order, as α = 7.07 would in a round band. The bands' mixing, which is left out, would make the polaron heavier. By direction and band, the masses run from about 0.68 to 13 or more, so one mass stands for them only roughly. The polaron's mass counts as no value, since at so strong a coupling it rises steeply with any error in α, and the carrier may trap itself. The conductivity mass and the polaron's mass are unsure, since they depend on how the band is interpolated and averaged between the calculated directions.", "Holes, at Γ: the conductivity mass is 8.2, and α uses ⟨√m⟩² = 8.8. Summed over the polar modes, α is 9.03, and with a mean phonon of 74 meV the length √(ħ/2mω) is 2.4 Å. The polaron is bound by 855 meV, and its mass is 550. By direction and band, the masses run from about 4.8 to 31 or more, so one mass stands for them only roughly. The polaron's binding and mass are unsure, since so strongly coupled a carrier may well trap itself and hop, which a large polaron's model doesn't describe. Many carriers would lie further from the edge than the band was followed, so the conductivity mass and the polaron's mass are rough. None of these numbers for the holes counts as a value, since in r²SCAN another valley, or a flat stretch of the band, lies within 0.05 eV of their edge, and the model leaves that out.", "Each band within 0.12 eV of an edge is calculated out to 0.4 Å⁻¹ from it, and interpolated smoothly between the calculated directions. The conductivity mass is from the carriers' mean squared speed in those bands, by Boltzmann's weights. Their kT is set to two fifths of the phonons' energy, so that a parabolic band's current would be carried at that energy.", "For the coupling and the range of masses, a band is taken as a parabola in each direction, which understates α and the polaron's mass where it flattens further out. Where it doesn't reach the phonons' energy, the parabola is fitted where it comes nearest to that, and is rough. In the coupling, a split-off band counts by its Boltzmann factor at 300 K, or is left out if it's over 0.04 eV away and flat in some direction. A polaron's mass is the conductivity mass times the factor that Feynman's whole solution gives for the ellipsoid that best fits its band."]}, "run_times": {"this_property": ["r²SCAN DFPT Γ-point phonons, permittivity and Born charges with their ground state (44 atoms, 24 k-points, further k-points of its own for the field's response): 2.1 min on 16 vCPUs (AMD EPYC).", "r²SCAN single point with band energies, 2 runs (44 atoms, 24 k-points, bands at 56 k-points): 26 to 27 s each on 16 vCPUs (AMD EPYC).", "Together these used 48 vCPU-minutes."]}}